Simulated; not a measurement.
{"formula": "CdInPSe", "space_group": "R3m", "property": "Seebeck coefficient against doping and temperature", "of": {"carriers": "electrons"}, "method": {"name": "Boltzmann equation at a constant relaxation time, on r²SCAN's bands with spin–orbit coupling and without rVV10", "program": "The DFT code and BoltzTraP2 26.3.1", "known_error": "In our tests on 18 doped crystals with gaps under 1 eV in r²SCAN, it missed 76 measured coefficients by 24 μV/K in the median, and nine in ten by under 100."}, "notes": ["BoltzTraP2 interpolated the bands from 202 k-points that symmetry leaves distinct, and misses further points near the edges by about 1 meV.", "Each mass is that of one parabolic band with as many electrons and the same conductivity or Seebeck coefficient.", "The values without an axis are for grains of all orientations side by side.", "While one sign of carrier conducts, the coefficient depends on how the relaxation time changes with energy, and not on its length. The second set of values has scattering in proportion to the density of states, which in doped crystals missed measurements by more, nearly always falling short, and sometimes had the wrong sign.", "The highest power factor is sought among the dopings of 10¹⁷ to 10²¹ per cm³ that give the coefficient the carriers' own sign, and leave the Fermi level within 0.5 eV of the gap.", "Doping only moves the Fermi level in the static crystal's bands, which is crude at 10²¹ per cm³. Phonon drag and polarons are left out, and whether the crystal can be so doped or so heated isn't calculated."], "caution": "Some of these results are doubtful; see the notes after them.", "structure": {"cell": {"a": 4.211, "c": 20.956}, "sites": [["Cd", "3a", 0, 0, 0], ["In", "3a", 0, 0, 0.4902], ["P", "3a", 0, 0, 0.1206], ["Se", "3a", 0, 0, 0.6164]], "relaxed_in": "r²SCAN+rVV10", "starting_structure": "a calculated one, made by putting other elements into a structure from the Materials Project or the Crystallography Open Database and relaxing it with the learned potential PET-OMat"}, "values": {"net_doping_per_cm3": [1e+18, 1e+19, 1e+20, 1e+21], "seebeck_coefficient_microvolt_per_K": {"300 K": [-185, -59, null, null], "600 K": [-274, -113, null, null], "900 K": [-332, -158, null, null]}, "seebeck_coefficient_with_scattering_by_density_of_states_microvolt_per_K": {"300 K": [-135, -26, null, null], "600 K": [-213, -59, null, null], "900 K": [-264, -92, null, null]}, "seebeck_coefficient_by_axis_microvolt_per_K": {"a": {"300 K": [-185, -60, null, null], "600 K": [-275, -113, null, null], "900 K": [-333, -159, null, null]}, "c": {"300 K": [-185, -59, null, null], "600 K": [-274, -112, null, null], "900 K": [-331, -156, null, null]}}, "conductivity_over_relaxation_time_1e18_per_ohm_m_s": {"300 K": [0.3, 2.5, null, null], "600 K": [0.27, 2.3, null, null], "900 K": [0.24, 2.2, null, null]}, "conductivity_over_relaxation_time_by_axis_1e18_per_ohm_m_s": {"a": {"300 K": [0.31, 2.6, null, null], "600 K": [0.28, 2.4, null, null], "900 K": [0.25, 2.3, null, null]}, "c": {"300 K": [0.28, 2.3, null, null], "600 K": [0.25, 2.2, null, null], "900 K": [0.22, 2.0, null, null]}}, "undoped_seebeck_coefficient_microvolt_per_K": {"600 K": -587, "900 K": -373}, "undoped_seebeck_coefficient_with_scattering_by_density_of_states_microvolt_per_K": {"600 K": -772, "900 K": -504}, "undoped_seebeck_coefficient_by_axis_microvolt_per_K": {"a": {"600 K": -570, "900 K": -368}, "c": {"600 K": -625, "900 K": -385}}, "undoped_conductivity_over_relaxation_time_1e18_per_ohm_m_s": {"600 K": 0.0004, "900 K": 0.016}, "undoped_conductivity_over_relaxation_time_by_axis_1e18_per_ohm_m_s": {"a": {"600 K": 0.00042, "900 K": 0.017}, "c": {"600 K": 0.00037, "900 K": 0.015}}, "undoped_carriers_of_each_sign_per_cm3": {"600 K": 1300000000000000.0, "900 K": 5.7e+16}, "fermi_level_above_the_conduction_band_bottom_eV": {"300 K": [0.03, 0.17, null, null], "600 K": [-0.03, 0.16, null, null], "900 K": [-0.1, 0.12, null, null]}, "conductivity_mass_in_electron_masses": {"300 K": [0.093, 0.11, null, null], "600 K": [0.1, 0.12, null, null], "900 K": [0.12, 0.13, null, null]}, "seebeck_mass_in_electron_masses": {"300 K": [0.084, 0.093, null, null], "600 K": [0.089, 0.097, null, null], "900 K": [0.095, 0.1, null, null]}, "highest_power_factor_over_relaxation_time_1e10_W_per_m_K2_s": {"300 K": 1.1, "600 K": 3.0, "900 K": 5.5}, "doping_at_that_power_factor_per_cm3": {"300 K": 2e+18, "600 K": 7e+18, "900 K": 2e+19}, "seebeck_coefficient_at_that_power_factor_microvolt_per_K": {"300 K": -138, "600 K": -135, "900 K": -132}, "gap_of_these_bands_eV": 0.93}, "ground_state": {"method": "r²SCAN+rVV10", "program": "dft", "energy_above_hull_meV_per_atom": 18, "magnetic_order": "none"}, "notes_on_the_results": {"notes": ["The bands have a gap of 0.93 eV, against a gap of 1.00 eV without spin–orbit coupling.", "Within 0.3 eV of their bottom, the conduction bands have minima at Γ (one valley).", "The undoped values hang on the gap, and the coefficient above all on the assumption that electrons and holes have the same relaxation time. At 600 and 900 K they hold only for a perfect crystal, since a real one's defects can outnumber so few carriers. At 600 K the coefficient can be tens of μV/K off, since the sums count no state over 18 kT from the Fermi level. At 300 K the gap is too wide for the sums to give them.", "A null Seebeck coefficient at one doping is where the Fermi level would lie over 0.5 eV beyond the gap, which wasn't calculated.", "The remaining notes are on the crystal's structure and ground state.", "At its size, the gap in r²SCAN+rVV10 is typically 20 to 40% too narrow, by our tests, and can be under half the real one."]}, "run_times": {"this_property": ["r²SCAN single point, 2 runs (4 atoms): 3 s (108 k-points) and 5 s (392 k-points) on 4 vCPUs (Intel Xeon).", "r²SCAN single point with band energies, 4 runs (4 atoms, 242 k-points): from 5 s (bands at 12 k-points) to 12 s (bands at 150 k-points) on 4 vCPUs (Intel Xeon), summing to 28 s.", "r²SCAN+SOC single point with band energies, 2 runs (4 atoms, 196 k-points): 22 s (bands at 18 k-points) and 35 s (bands at 48 k-points) on 4 vCPUs (Intel Xeon).", "r²SCAN+SOC single point with band energies, 2 runs (4 atoms, 196 k-points): 16 s (bands at 73 k-points) and 19 s (bands at 91 k-points) on 16 vCPUs (Intel Xeon).", "BoltzTraP2, band interpolation and Boltzmann transport (4 atoms, 12 bands, 202 irreducible k-points): 17 s on 4 vCPUs (AMD EPYC).", "BoltzTraP2, band interpolation and search for valleys (4 atoms, 12 bands, 202 irreducible k-points): 16 s on 4 vCPUs (AMD EPYC).", "Together these used 18 vCPU-minutes."]}}